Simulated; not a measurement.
{"formula": "Ca2Ni3Ge", "space_group": "R-3m", "property": "orbital make-up of the electronic states", "method": {"name": "r²SCAN, with Löwdin's projections of the states", "program": "our DFT code", "known_error": "In our tests on 61 crystals, our DFT code and VASP agreed within 0.05 eV on a centre and 1 point on a share nine times in ten, but another choice of orbitals often changes a share by 10 to 60% of itself, and typically moves a centre by 0.1 eV, or by 0.3 for an early metal's d and 0.7 for a metal's p."}, "notes": ["Our DFT code projects the states on free atoms' orbitals, made orthogonal by Löwdin's method, and our own script averages over energy, so counts and shares are approximate.", "A shell's centre is the mean energy of the middle 80% of its filled states, over all its element's atoms, and its marks are the means around their 10% and 90% points. Its count includes its share of the bonds, so a formally empty shell has one too.", "Energies are from the Fermi level, and states are counted down to −12 eV, or −17 for Ge 4s and Ge 4p. A shell may have gaps between its marks, so its centre is a mean and needn't be a level. Weight in a distant band can pull a mark far out, and the centre too.", "Densities of states are of both spins, and are converged to about 5%, except beside narrow peaks and in dips. Those at the Fermi level are averaged over about 0.1 eV, so beside a steep edge they take in its tail.", "The rest of the states lies in shells that aren't named, such as most elements' outer s, or in no orbital, as between the atoms. Most metals' empty p shells aren't projected on, so their neighbours' counts and shares take in part of that weight.", "The empty d shell of Ca is projected on for the shares, and not for the counts.", "The d shell of Ca is wide enough to take in part of the neighbours' states, so its weight at the Fermi level can be too high."], "values": {"filled_shells": {"Ni 3d": {"electrons_per_atom": 9.0, "centre_eV": -1.78, "lower_mark_eV": -2.9, "upper_mark_eV": -0.9}, "Ge 4s": {"electrons_per_atom": 1.6, "centre_eV": -9.27, "lower_mark_eV": -10.0, "upper_mark_eV": -4.3}, "Ge 4p": {"electrons_per_atom": 3.6, "centre_eV": -3.5, "lower_mark_eV": -5.4, "upper_mark_eV": -1.0}}, "states_at_the_fermi_level_per_eV_per_atom": 0.56, "mean_states_per_eV_per_atom_in_ranges_from_the_fermi_level": {"−1.5 to 0 eV": 1.29, "−0.3 to 0 eV": 0.47, "0 to 0.3 eV": 0.6, "0 to 1.5 eV": 0.52}, "shares_at_the_fermi_level_percent": {"Ni 3d": 45, "Ca 3d": 21, "Ge 4p": 9, "Ge 4s": 2, "the rest": 23}, "states_at_the_fermi_level_per_eV_per_atom_of_its_element": {"Ca 3d": 0.34, "Ni 3d": 0.5, "Ge 4s": 0.076, "Ge 4p": 0.31}}, "structure": {"cell": {"a": 5.253, "c": 11.987}, "sites": [["Ca", "6c", 0, 0, 0.3748], ["Ni", "9d", 0.5, 0, 0.5], ["Ge", "3a", 0, 0, 0]], "relaxed_in": "r²SCAN", "starting_structure": "a calculated one from the Alexandria database"}, "ground_state": {"method": "r²SCAN", "program": "our DFT code", "energy_above_hull_meV_per_atom": 64, "magnetic_order": "none"}, "notes_on_the_results": {"notes": ["Within 1.5 eV of the Fermi level the density of states, per eV and atom and averaged over about 0.1 eV, is highest (2.72) at −1.15 eV. It stays above half of that from −2.58 to −0.88 eV, which reaches beyond those 1.5 eV. Within 1.5 eV of the Fermi level it is lowest (0.44) at +1.05 eV."]}, "run_times": {"this_property": ["Our DFT code, r²SCAN single point with density of states, 2 runs (6 atoms, 8×8×8 k-mesh, 16×16×16 k-mesh for the density of states): 15 to 17 s each on 16 vCPUs (Intel Xeon).", "Of these, the runs added for the analysis of the shells (methods run: r²SCAN) used 4.0 vCPU-minutes.", "Of these, the runs added for the analysis of the Fermi level (methods run: r²SCAN) used 4.5 vCPU-minutes.", "A calculation may also rest on runs that weren't added for it."]}}